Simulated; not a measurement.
{"formula": "BaCaAl", "space_group": "I4mm", "property": "plasma frequency and Fermi velocity", "method": {"name": "r²SCAN", "program": "The DFT code and BoltzTraP2 26.3.1", "known_error": "In our tests on 28 metals, its plasma frequencies missed the measured ones by 13% in the median and were mostly too high, most of all in the magnets Fe and FeSn, at 1.7 and 2.6 times the measured."}, "notes": ["BoltzTraP2 interpolated the bands from 406 irreducible k-points. The sums over the Fermi surface are at 300 K, without spin–orbit coupling. The plasma frequency is Drude's, unscreened. All electrons are taken to have one mean free path λ, which isn't calculated. Correlations that make electrons heavier are left out.", "These are the figures of the magnetic order that is given, and can change much with that order."], "caution": "The crystal's structure or ground state is in some doubt; see the notes after the results.", "structure": {"cell": {"a": 3.94, "c": 14.602}, "sites": [["Ba", "2a", 0, 0, 0], ["Ca", "2a", 0, 0, 0.2636], ["Al", "2a", 0, 0, 0.6531]], "relaxed_in": "r²SCAN", "starting_structure": "a calculated one from the Alexandria database"}, "values": {"plasma_frequency_eV": 2.17, "rms_fermi_velocity_1e5_m_per_s": 4.56, "resistivity_times_mean_free_path_1e-16_ohm_m2": 51.3, "lowest_plasma_frequency_eV": 1.76, "highest_plasma_frequency_eV": 2.34, "resistivity_times_mean_free_path_along_best_axis_1e-16_ohm_m2": 43.9, "resistivity_times_mean_free_path_along_worst_axis_1e-16_ohm_m2": 77.8}, "ground_state": {"method": "r²SCAN", "program": "dft", "energy_above_hull_meV_per_atom": 75, "magnetic_order": "antiferromagnetic"}, "notes_on_the_results": {"notes": ["The plasma frequency is 2.34 eV in the ab plane and 1.76 along c, with a root mean square of 2.17. On their own k-mesh, these sums have 0.33 states per eV and atom at the Fermi level.", "The resistivity times λ is 43.9 × 10⁻¹⁶ Ω m² in the ab plane and 77.8 along c, with a harmonic mean of 51.3.", "The remaining notes are on the crystal's structure and ground state.", "Only some starts reach its moments, and DFT often gives such a metal moments that the real one lacks, so this one's may not be real."]}, "run_times": {"this_property": ["r²SCAN single point with band energies, 5 runs (6 atoms, 972 k-points, spin-polarised): from 31 s (bands at 80 k-points) to 1.8 min (bands at 320 k-points) on 16 vCPUs, summing to 5.0 min.", "BoltzTraP2, band interpolation and Boltzmann transport, 3 runs (6 atoms): from 4 s (10 bands, 80 irreducible k-points) to 5 s (10 bands, 406 irreducible k-points) on 4 vCPUs (Intel Xeon), summing to 13 s.", "Together these used 81 vCPU-minutes."]}}